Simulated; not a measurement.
{"formula": "PtSi", "space_group": "Pnma", "property": "relaxed structure and ground state", "method": {"name": "PBEsol", "program": "VASP 6.6.1", "in_general": "The crystal is relaxed with density functional theory in VASP, a plane-wave PAW code, using PBEsol, a GGA functional, with spin. DFT starts from a learned potential's guess (PET-MAD or PET-OMat) where that lies near the starting structure, and from the starting structure too where the guess goes far. A few collinear magnetic orders are tried wherever a moment survives, and the relaxation keeps the starting symmetry unless such an order lowers it. All this is at 0 K, for perfectly ordered crystals, without zero-point energy, spin–orbit coupling, a Hubbard U or long-range dispersion forces. VASP gives the energies, forces and stresses, and our own optimiser moves the atoms and the cell, with the stress corrected for the finite cutoff."}, "values": {"volume_Å3_per_atom": 14.9, "density_g_per_cm3": 12.44, "formation_energy_eV_per_atom": -0.737, "band_gap_eV": 0.0, "magnetic_order": "none"}, "structure": {"cell": {"a": 5.588, "b": 3.603, "c": 5.92}, "sites": [["Pt", "4c", 0.0024, 0.25, 0.1921], ["Si", "4c", 0.3223, 0.25, 0.9159]], "relaxed_in": "PBEsol", "starting_structure": "a measured one from the Crystallography Open Database", "before_relaxation": {"space_group": "Pnma", "cell": {"a": 5.577, "b": 3.587, "c": 5.916}, "sites": [["Pt", "4c", 0.0044, 0.25, 0.1922], ["Si", "4c", 0.323, 0.25, 0.917]]}}, "measured": ["Measured at an unlisted temperature: a = 5.577 Å, b = 3.587 Å and c = 5.916 Å (Graeber et al., Acta Crystallographica B 29, 1991, 1973; COD 2106969). The relaxed volume is 0.7% larger. In the measured cell, the relaxed fractional coordinates put every atom within 0.02 Å of its measured place."], "notes_on_the_results": {"notes": ["Relaxed PtSi: space group Pnma, 8 atoms in the primitive cell, 14.90 Å³ per atom, 12.44 g/cm³", "Neighbours: Pt has 6 Si at 2.42 to 2.64 Å and 4 Pt (2 at 2.88 and 2 at 2.90 Å). Si has 6 Pt at 2.42 to 2.64 Å and 2 Si at 2.86 Å.", "Formation energy: −0.737 eV per atom, from fcc Pt (space group Fm-3m) and Si (space group Fd-3m).", "Magnetism: no moments. No lower state came from starting with parallel spins.", "Band gap (PBEsol): none, so it is a metal. Its electrons could fill whole bands, but these overlap the next by at least 1.62 eV. The density of states at the Fermi level, averaged over about 0.1 eV, is 0.24 per eV per atom."]}, "run_times": {"this_calculation": ["VASP, PBEsol single point, 4 runs (8 atoms): from 20 s (54 k-points, spin-polarised, light settings) to 43 s (192 k-points, spin-polarised, light settings) on 16 vCPUs (AMD EPYC), summing to 2.0 min.", "The learned potential PET-OMat, finite-difference Hessian to precondition DFT's relaxation, 2 runs (8 atoms): 7 to 8 s each on 4 vCPUs.", "VASP, PBEsol relaxation, 2 runs (8 atoms): 76 s (160 k-points, 5 steps) and 1.9 min (400 k-points, 4 steps) on 16 vCPUs (AMD EPYC).", "VASP, PBEsol single point with band energies (8 atoms, 400 k-points, bands at 198 k-points): 89 s on 16 vCPUs (AMD EPYC).", "Together these used 1.8 vCPU-hours."]}}